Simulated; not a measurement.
{"formula": "Y3Pt9GaB2", "space_group": "P-3m1", "property": "orbital make-up of the electronic states", "method": {"name": "r²SCAN, with Löwdin's projections of the states", "program": "our DFT code", "known_error": "In our tests on 61 crystals, our DFT code and VASP agreed within 0.05 eV on a centre and 1 point on a share nine times in ten, but another choice of orbitals often changes a share by 10 to 60% of itself, and typically moves a centre by 0.1 eV, or by 0.3 for an early metal's d and 0.7 for a metal's p."}, "notes": ["Our DFT code projects the states on free atoms' orbitals, made orthogonal by Löwdin's method, and our own script averages over energy, so counts and shares are approximate.", "A shell's centre is the mean energy of the middle 80% of its filled states, over all its element's atoms, and its marks are the means around their 10% and 90% points. Its count includes its share of the bonds, so a formally empty shell has one too.", "Energies are from the Fermi level, and states are counted down to −12 eV, or −17 for Y 4d, Ga 4s, Ga 4p and B 2p. A shell may have gaps between its marks, so its centre is a mean and needn't be a level. Weight in a distant band can pull a mark far out, and the centre too.", "Densities of states are of both spins, and are converged to about 5%, except beside narrow peaks and in dips. Those at the Fermi level are averaged over about 0.1 eV, so beside a steep edge they take in its tail.", "The rest of the states lies in shells that aren't named, such as most elements' outer s, or in no orbital, as between the atoms. Most metals' empty p shells aren't projected on, so their neighbours' counts and shares take in part of that weight.", "The d shell of Y is wide enough to take in part of the neighbours' states, so its weight in the filled states and at the Fermi level can be too high.", "These states are calculated without spin–orbit coupling, which would split Pt 5d."], "values": {"filled_shells": {"Y 4d": {"electrons_per_atom": 1.9, "centre_eV": -3.53, "lower_mark_eV": -6.4, "upper_mark_eV": -0.8}, "Pt 5d": {"electrons_per_atom": 8.9, "centre_eV": -3.9, "lower_mark_eV": -6.2, "upper_mark_eV": -2.0}, "Ga 4s": {"electrons_per_atom": 1.1, "centre_eV": -8.05, "lower_mark_eV": -9.6, "upper_mark_eV": -3.8}, "Ga 4p": {"electrons_per_atom": 2.4, "centre_eV": -4.21, "lower_mark_eV": -7.0, "upper_mark_eV": -1.4}, "B 2p": {"electrons_per_atom": 2.7, "centre_eV": -5.63, "lower_mark_eV": -8.0, "upper_mark_eV": -1.3}}, "states_at_the_fermi_level_per_eV_per_atom": 0.14, "mean_states_per_eV_per_atom_in_ranges_from_the_fermi_level": {"−1.5 to 0 eV": 0.31, "−0.3 to 0 eV": 0.12, "0 to 0.3 eV": 0.19, "0 to 1.5 eV": 0.42}, "shares_at_the_fermi_level_percent": {"Pt 5d": 36, "Y 4d": 20, "B 2p": 14, "Ga 4p": 6, "Ga 4s": 1, "the rest": 23}, "states_at_the_fermi_level_per_eV_per_atom_of_its_element": {"Y 4d": 0.14, "Pt 5d": 0.085, "Ga 4s": 0.025, "Ga 4p": 0.13, "B 2p": 0.15}}, "structure": {"cell": {"a": 5.686, "c": 9.157}, "sites": [["Y", "1a", 0, 0, 0], ["Y", "2d", "1/3", "2/3", 0.3949], ["Pt", "3e", 0.5, 0, 0], ["Pt", "6i", 0.1649, 0.8351, 0.7114], ["Ga", "1b", 0, 0, 0.5], ["B", "2d", "1/3", "2/3", 0.8502]], "relaxed_in": "r²SCAN", "starting_structure": "a calculated one from the Alexandria database"}, "ground_state": {"method": "r²SCAN", "program": "our DFT code", "energy_above_hull_meV_per_atom": 82, "magnetic_order": "none"}, "notes_on_the_results": {"notes": ["Within 1.5 eV of the Fermi level the density of states, per eV and atom and averaged over about 0.1 eV, is highest (0.58) at the lower end of that range. Within 1.5 eV of the Fermi level it is lowest (0.12) at −0.10 eV."]}, "run_times": {"this_property": ["Our DFT code, r²SCAN single point with density of states (15 atoms, 196 k-points, 1,183-point k-mesh for the density of states): 42 s on 16 vCPUs (Intel Xeon)."]}}